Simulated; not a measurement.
{"formula": "Sm3Mn4Sn4", "space_group": "Immm", "property": "magnetic moments under pressure", "method": {"name": "r²SCAN, from cells of slightly less and more volume with the shape and atoms relaxed, at 0 K", "program": "our DFT code", "known_error": "In our tests of r²SCAN on three strongly magnetic metals, the net moment's fall with pressure was within 12% of the measured one in two of them, but three times too small in YFe₂, and in 29 crystals whose d ln m/d ln V was 1 or more, another meta-GGA found no magnetic order in half, and typically differed by a factor of two in the rest; none of those tests used our PAW files with 4f in the core."}, "notes": ["r²SCAN can give V, Cr or Mn moments that are too large, or that the real metal lacks, and may then make it far too soft. In one test, on ten metals in which a third or more of the atoms were of those elements and had at least 1 μB, three bulk moduli were 24 to 43% below the measured ones, and the rest within 18%.", "The values leave out spin–orbit coupling.", "The remaining notes are on the crystal's structure and ground state.", "Sm is calculated as trivalent, with its 4f electrons held in the core, so their moment and levels are left out. Its PAW file is pslibrary's, regenerated with an added f projector that was set by agreement with VASP.", "The ground state's values with spin–orbit coupling are our DFT code's without it, plus the changes that VASP finds in r²SCAN, since our DFT code can't add it with our PAW files that hold 4f electrons in the core.", "r²SCAN can give a metal moments that are too large, or that the real one lacks, and can choose the wrong order.", "r²SCAN's large moments on Mn made several metals' volumes over 5% too large in our tests."], "structure": {"cell": {"a": 4.566, "b": 7.484, "c": 14.919}, "sites": [["Sm", "2a", 0, 0, 0], ["Sm", "4j", 0.5, 0, 0.3746], ["Mn", "8l", 0, 0.3122, 0.3254], ["Sn", "4h", 0, 0.1972, 0.5], ["Sn", "4i", 0, 0, 0.2179]], "relaxed_in": "r²SCAN", "starting_structure": "a calculated one from the Materials Project"}, "values": {"log_moment_slope_with_log_volume": 0.42, "hydrostatic_bulk_modulus_GPa": 71.7}, "ground_state": {"method": "r²SCAN", "program": "our DFT code", "energy_above_hull_meV_per_atom": 0, "magnetic_order_without_4f_moments": "antiferromagnetic"}, "notes_on_the_results": {"notes": ["With 2% less and more volume (steps of 0.02 in ln V), and the shape and atoms relaxed, in the same magnetic order, the pressure changes by +1.49 and −1.37 GPa, which is a bulk modulus of 71.7 GPa. Each 1% of volume changes a by 0.27%, b by 0.41% and c by 0.32%.", "The integral of the spin density's size, which is 1.63 μB per atom, changes by −0.86% when squeezed and by +0.83% when stretched, so d ln m/d ln V is 0.42."]}, "run_times": {"this_property": ["Our DFT code, r²SCAN relaxation in a fixed cell, 6 runs (11 atoms, 432 k-points, spin-polarised): from 55 s (3 steps) to 2.4 min (4 steps) on 16 vCPUs, summing to 8.7 min."]}}